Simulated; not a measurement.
{"formula": "BaZnS2", "space_group": "Pnma", "property": "Bader charges", "method": {"name": "r²SCAN+rVV10, with Bader's analysis of the density", "program": "our DFT code", "known_error": "In our tests on over 100 crystals, our DFT code's and VASP's mean charges of an element differed by 0.01 e in the median, and by about 0.3 e at most, in perchlorates, where our DFT code's match a calculation with all the electrons."}, "notes": ["Sites are numbered by element in the order of the structure's list, and are given only where an element's atoms differ by 0.05 e or more.", "A Bader charge is not an oxidation state: in a salt it's usually smaller, and in an alloy it also counts how the atoms share the space.", "Our own script averages the atoms' charges, and gives any maximum of the density on a bond between two like atoms of a non-metal or metalloid to those atoms.", "The remaining notes are on the crystal's structure and ground state.", "The gap in r²SCAN+rVV10 is typically 20 to 30% too narrow, by our tests."], "structure": {"cell": {"a": 7.008, "b": 4.023, "c": 13.862}, "sites": [["Ba", "4c", 0.2316, 0.25, 0.1272], ["Zn", "4c", 0.2569, 0.25, 0.8617], ["S", "4c", 0.0125, 0.25, 0.7454], ["S", "4c", 0.2553, 0.25, 0.4494]], "relaxed_in": "r²SCAN+rVV10", "starting_structure": "a calculated one from the Open Quantum Materials Database"}, "values": {"mean_charges_e": {"Ba": 1.49, "Zn": 0.93, "S": -1.21}, "charges_of_unlike_sites_e": {"S1": -1.24, "S2": -1.18}, "mean_basin_volumes_Å3": {"Ba": 25.9, "Zn": 13.1, "S": 29.4}}, "ground_state": {"method": "r²SCAN+rVV10", "program": "our DFT code", "energy_above_hull_meV_per_atom": 27, "magnetic_order": "none"}, "run_times": {"this_property": ["Our DFT code, r²SCAN+rVV10 single point with Bader charges (16 atoms, 96 k-points): 39 s on 4 vCPUs (AMD EPYC)."]}}